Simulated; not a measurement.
{"formula": "K9BiP4S16", "space_group": "P2_12_12", "property": "refractive index and optical absorption", "method": {"name": "r²SCAN+rVV10 by independent particles, moved to HSE06's gap, without excitons, local fields, phonons or spin–orbit coupling", "program": "dft", "known_error": "In our tests on 54 crystals with direct gaps over 1.2 eV, it missed the refractive index measured below the gap by 3% on average, while Abbe numbers were about a quarter too high, and absorption near the edge was often only half the measured."}, "notes": ["Local fields, which are strong in a molecule or a molecular ion, would lower the index most along its bonds, and can halve the birefringence. If p, d or f levels of Bi form a band edge, spin–orbit coupling mixes them, which can brighten a weak or forbidden transition, though not one that parity forbids, and can shrink the spread between polarisations.", "The onsets share the error of HSE06's gap. In our tests on 56 compounds of Tl, Pb or Bi, HSE06 without spin–orbit coupling missed the measured gap by 0.5 eV on average, and was usually too wide.", "The remaining notes are on the crystal's structure and ground state.", "Without spin–orbit coupling, the gap in r²SCAN+rVV10 of a compound of Pb, Bi or Po can be far wider than the real one, as it is in PbTe and Bi₂Te₃.", "With spin–orbit coupling a gap in r²SCAN+rVV10 is usually too narrow, so it needn't be nearer the real one than the gap without."], "caution": "Some of these results are doubtful; see the notes after them.", "values": {"refractive_index_at_long_wavelengths": 2.13, "electronic_permittivity": 4.52, "refractive_index_at_589_nm": 2.23, "refractive_index_at_589_nm_by_polarisation": {"along a": 2.19, "along b": 2.29, "along c": 2.22}, "birefringence_at_long_wavelengths": 0.076, "birefringence_at_589_nm": 0.101, "abbe_number": 13, "onset_of_direct_absorption_at_1_per_μm_eV": 2.95, "onset_above_band_gap_eV": 0.06, "onset_of_direct_absorption_at_10_per_μm_eV": 3.6, "direct_absorption_at_589_nm_per_μm": 0, "efficiency_of_an_ideal_solar_cell_0.5_μm_thick_by_direct_absorption_percent": 4.7}, "structure": {"cell": {"a": 8.846, "b": 18.166, "c": 9.619}, "sites": [["K", "2a", 0, 0, 0.2318], ["K", "4c", 0.0047, 0.7492, 0.7516], ["K", "4c", 0.0292, 0.7737, 0.2384], ["K", "4c", 0.1265, 0.5889, 0.5177], ["K", "4c", 0.1421, 0.4238, 0.0051], ["Bi", "2a", 0, 0, 0.7242], ["P", "4c", 0.213, 0.8775, 0.5075], ["P", "4c", 0.2256, 0.1381, 0.9796], ["S", "4c", 0.0017, 0.1048, 0.9481], ["S", "4c", 0.0203, 0.1101, 0.5159], ["S", "4c", 0.1513, 0.607, 0.1876], ["S", "4c", 0.1913, 0.5871, 0.8481], ["S", "4c", 0.2013, 0.4172, 0.6727], ["S", "4c", 0.2067, 0.444, 0.3345], ["S", "4c", 0.2268, 0.2491, 1.0068], ["S", "4c", 0.2283, 0.2705, 0.4725]], "relaxed_in": "r²SCAN+rVV10", "starting_structure": "a measured one from the Crystallography Open Database"}, "ground_state": {"method": "r²SCAN+rVV10", "program": "dft", "energy_above_hull_meV_per_atom": 0, "magnetic_order": "none"}, "notes_on_the_results": {"notes": ["Every transition is moved up by 0.56 eV, which makes the least direct gap 2.89 eV, as in HSE06. That is also its band gap.", "The transition across r²SCAN+rVV10's least direct gap, at Γ, is forbidden or nearly so: its Kane energy 2|p|²/m is under 0.01 eV. The first transition at that point whose mean Kane energy is 1 eV or more lies 1.05 eV higher.", "Some polarisation reaches 1 per μm at 2.93 eV, and at 3.06 eV all of them do, a spread of 0.14 eV. By axis, it is first reached at 2.93 eV along a, 2.99 eV along b and 3.06 eV along c. In between, the strongest absorption falls back to 2.0 per μm, at 3.02 eV.", "Up to 10 eV, the mean ε₂, smoothed by 0.1 eV, has peaks of 3.2 at 3.9 eV, 4.3 at 4.8 eV and 6.6 at 8.6 eV.", "Sunlight (AM1.5G) offers 2.5 mA/cm² above the band gap of 2.89 eV, of which a film 500 nm thick on a mirror, with no reflection at its front, absorbs 2.0. With only the radiative loss of a perfect absorber with that gap, a film's efficiency would be 4.7%.", "Spin–orbit coupling, which is left out, narrows the least direct gap by 0.59 eV, and may move the onsets by as much. The Abbe number would be lower, with the edge so near to blue light. A solar cell's efficiency could be far from this one.", "The remaining notes are on the crystal's structure and ground state.", "The ground state's band edges weren't searched for again with spin–orbit coupling, so its gap with that may be too wide."]}, "run_times": {"this_property": ["HSE06 single point with band energies (60 atoms, 4 k-points, bands at 6 k-points): 77 s on 32 vCPUs (AMD EPYC).", "r²SCAN+rVV10 single point with independent-particle optics (60 atoms, 18 k-points, 489 bands, k·p interpolation between the k-points): 2.4 min on 16 vCPUs (AMD EPYC).", "r²SCAN+rVV10 single point with independent-particle optics (60 atoms, 18 k-points, 1 k-point for the optics, 104 empty bands): 2.3 min on 16 vCPUs (AMD EPYC).", "Together these used 1.9 vCPU-hours."]}}